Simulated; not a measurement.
{"formula": "La4CoSn8", "space_group": "Pmm2", "property": "Bader charges", "method": {"name": "r²SCAN, with Bader's analysis of the density", "program": "our DFT code", "known_error": "In our tests on over 100 crystals, our DFT code's and VASP's mean charges of an element differed by 0.01 e in the median, and by about 0.3 e at most, in perchlorates, where our DFT code's match a calculation with all the electrons."}, "notes": ["Sites are numbered by element in the order of the structure's list, and are given only where an element's atoms differ by 0.05 e or more.", "A Bader charge is not an oxidation state: in a salt it's usually smaller, and in an alloy it also counts how the atoms share the space.", "Our own script averages the atoms' charges, and gives any maximum of the density on a bond between two like atoms of a non-metal or metalloid to those atoms.", "Electrons between the atoms, as in an electride, count as an atom's unless the density has a maximum there.", "The values leave out spin–orbit coupling.", "The remaining notes are on the crystal's structure and ground state.", "r²SCAN puts the magnetic metals Cr, Fe and Co too low in energy beside many of their compounds, so one that has been made can seem unstable, most of all where that element is among its competing phases.", "r²SCAN can give a metal moments that are too large, or that the real one lacks, and can choose the wrong order."], "values": {"mean_charges_e": {"La": 1.42, "Co": -0.45, "Sn": -0.65}, "charges_of_unlike_sites_e": {"La1": 1.41, "La2": 1.39, "La3": 1.4, "La4": 1.48, "Sn1": -0.55, "Sn2": -0.86, "Sn3": -0.82, "Sn4": -0.4, "Sn5": -0.78, "Sn6": -0.4, "Sn7": -0.85, "Sn8": -0.56}, "mean_basin_volumes_Å3": {"La": 24.3, "Co": 16.7, "Sn": 31.8}}, "structure": {"cell": {"a": 4.483, "b": 4.557, "c": 18.041}, "sites": [["La", "1a", 0, 0, 0], ["La", "1b", 0, 0.5, 0.4997], ["La", "1c", 0.5, 0, 0.2099], ["La", "1d", 0.5, 0.5, 0.7105], ["Co", "1a", 0, 0, 0.794], ["Sn", "1a", 0, 0, 0.3579], ["Sn", "1a", 0, 0, 0.6523], ["Sn", "1b", 0, 0.5, 0.1584], ["Sn", "1b", 0, 0.5, 0.8618], ["Sn", "1c", 0.5, 0, 0.5496], ["Sn", "1c", 0.5, 0, 0.8608], ["Sn", "1d", 0.5, 0.5, 0.0539], ["Sn", "1d", 0.5, 0.5, 0.352]], "relaxed_in": "r²SCAN", "starting_structure": "a calculated one from the Alexandria database"}, "ground_state": {"method": "r²SCAN", "program": "our DFT code", "energy_above_hull_meV_per_atom": 17, "magnetic_order": "antiferromagnetic"}, "run_times": {"this_property": ["Our DFT code, r²SCAN single point with Bader charges (26 atoms, 128 k-points, spin-polarised): 2.6 min on 16 vCPUs (AMD EPYC)."]}}